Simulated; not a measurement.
{"formula": "CaIr2O6", "space_group": "P-31m", "property": "effective masses", "method": {"name": "HSE06 without spin–orbit coupling or phonons, as the bare bands' conductivity masses, averaged over each edge's carriers at 300 K", "program": "dft"}, "notes": ["The masses are averaged over any magnetic domains, with the moments held in their order, which a real crystal may have lost at 300 K.", "Holes at 300 K, from the DFT code's levels in HSE06, without spin–orbit coupling, which isn't set up here for magnets. The sums are on a k-mesh of 864 points, which is filled where there are carriers. HSE06's levels were found at 324 distinct points, and give a gap of 1.45 eV.", "The remaining notes are on the crystal's structure and ground state.", "The ground state's two gaps alone don't show whether spin–orbit coupling has inverted the bands.", "With spin–orbit coupling a gap in r²SCAN is usually too narrow, unless the bands are inverted, so it needn't be nearer the real one than the gap without.", "The magnetic orders were compared without spin–orbit coupling, which is strong on Ir, and can change which is lowest.", "r²SCAN can choose the wrong magnetic order, or give one to a crystal that really has none."], "caution": "Some of these results are doubtful; see the notes after them.", "structure": {"cell": {"a": 5.214, "c": 4.92}, "sites": [["Ca", "1a", 0, 0, 0], ["Ir", "2d", "1/3", "2/3", 0.5], ["O", "6k", 0.3651, 0, 0.2882]], "relaxed_in": "r²SCAN", "starting_structure": "a calculated one, made by putting other elements into a structure from the Materials Project or the Crystallography Open Database and relaxing it with the learned potential PET-OMat"}, "values": {"electron_mass_mₑ": 8.9, "electron_mass_in_the_lightest_direction_mₑ": 8.3, "electron_mass_in_the_heaviest_direction_mₑ": 10, "electron_density_of_states_mass_mₑ": 12, "effective_density_of_conduction_states_at_300_K_per_cm3": 1e+21, "hole_mass_mₑ": 3.7, "hole_mass_in_the_lightest_direction_mₑ": 3.1, "hole_mass_in_the_heaviest_direction_mₑ": 6.9, "hole_density_of_states_mass_mₑ": 8.9, "effective_density_of_valence_states_at_300_K_per_cm3": 6.6e+20}, "ground_state": {"method": "r²SCAN", "program": "dft", "energy_above_hull_meV_per_atom": 14, "magnetic_order": "antiferromagnetic", "kind_of_order_is_decided_in_this_method": false}, "notes_on_the_results": {"notes": ["Electrons at 300 K, from the DFT code's levels in HSE06, without spin–orbit coupling, which isn't set up here for magnets. The sums are on a k-mesh of 1,280 points, which is filled where there are carriers. HSE06's levels were found at 528 distinct points, and give a gap of 1.45 eV.", "Over all their valleys, the conductivity mass is 8.32 mₑ in the ab plane and 10.3 along c, with a harmonic mean of 8.88. The density-of-states mass is 11.7 mₑ, and so the complexity factor is 1.5, which is that mass over the conductivity mass's harmonic mean in all three directions, both unrounded, to the power 3/2. Somewhere among the calculated states within 0.1 eV of the edge, the band meets the next of its spin.", "The magnetic cell is twice as large as the crystal's primitive cell. That folds the bands, so the next band can be the same one, brought from another wavevector.", "Over all their valleys, the conductivity mass is 3.05 mₑ in the ab plane and 6.92 along c, with a harmonic mean of 3.75. The density-of-states mass is 8.85 mₑ, and so the complexity factor is 3.6, which is that mass over the conductivity mass's harmonic mean in all three directions, both unrounded, to the power 3/2. Among the calculated states within 0.1 eV of the edge, the next band of its spin lies at least 0.02 eV lower at the same wavevector.", "Spin–orbit coupling, which is left out, takes much of r²SCAN's gap, so the real masses may be far from these, and even several times lighter.", "HSE06 can hold up moments and open a false gap in a compound of a 4d or 5d metal that is really a metal, as many ruthenates and molybdates are.", "Real carriers in bands so narrow often hop as small polarons, which are left out.", "The remaining notes are on the crystal's structure and ground state.", "Another structure of this formula, one built by analogy with a form of CaTa₂O₆, in space group Pnma, lies 11 meV per atom below the crystal.", "The magnetic order is undecided, since the states that were compared may fill their orbitals differently.", "In its magnetic order, a distortion strains the crystal by up to 1.4% and shifts atoms by up to 0.02 Å, which is averaged out in the structure that is given.", "Without a U, the gap in r²SCAN of a compound with moments on an open d shell can be several times too narrow.", "By the formula's charges, its Ir has four 5d electrons, and in an octahedron spin–orbit coupling usually leaves such an ion with no moment (J = 0). So the real crystal may well have no moments on Ir, and no order of them. In our tests K₂OsBr₆ and Ba₂YIrO₆ kept their moments even with the coupling, though both are really non-magnetic (Warzanowski et al., doi:10.1103/PhysRevB.108.125120, 2023; and Hammerath et al., arXiv:1707.06027, 2017)."], "on_the_method": {"known_error": "We have no test on magnets or on bands so narrow, and in our tests on 15 crystals without moments and with gaps over 1 eV, HSE06's electron masses were typically 10% from the measured ones, while holes' are less sure."}}, "run_times": {"this_property": ["HSE06 single point with band energies, 64 runs (18 atoms, 36 k-points, spin-polarised): from 2.7 min (bands at 9 k-points) to 12 min (bands at 15 k-points) on 16 vCPUs, summing to 5.8 h."]}}